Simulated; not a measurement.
{"series": "W in the voids of amorphous Ti–Si–N with 43 to 50% N", "what_changes": "the share of Si", "about": "These values are gathered from the members' own records, and the series may have further members that aren't given here. A pair of members is compared in the methods that have both. The methods disagree on it if two put it in opposite orders, each by more than any stated margin, and it's otherwise too close to tell if one is within that margin. Signs are counted likewise. A percentage is null where the mean size is within the margin. Agreement between methods doesn't show that they're right.", "quantities": [{"quantity": "the mean solution energy of an extra atom that was put into a void, against its element, in eV", "methods_and_checks": ["Plane-wave PAW DFT, on paths that a learned potential proposed, in cells of 100 to 120 atoms that learned potentials quenched. The other methods are single points on them, and PBEsol's and RPBE's are scaled to their own volumes. This missed its check. It rests on three loose measurements of Cu's activation energy, with a mark of 25% on average. The last probably includes the energy of solution, and our mean top over the element is 58% under it. We found no value that we could use for amorphous Ta–N, Ta–Si–N, Ti–Si–N, W–N or a carbide. In 32 scored cases in metallic glasses the same barrier was on average 53% off, and too low in all. So these single hops' barriers and rates shouldn't be taken for those of long-range diffusion. No solution energy was checked. Sites differ, so in nitrides and carbides a case's mean solution energy has a standard error of about 0.24 eV (34% of its typical size), and its mean barrier one of 0.23 eV (18%). In other hosts those are 0.16 eV (26%) and 0.18 eV (16%)."], "members": [{"member": "amorphous TiN", "note": "Its record has doubts on 2 of 4 places.", "r²SCAN": 1.52, "PBEsol": 0.93, "RPBE": 1.48}, {"member": "amorphous Ti₄₂Si₈N₅₀", "note": "In 1 of 6 places it took a host atom's site. Its record has doubts on 1 of 6 places.", "r²SCAN": 1.09, "PBEsol": 0.55, "RPBE": 1.11}, {"member": "amorphous Ti₃₅Si₂₂N₄₃"}]}, {"quantity": "the mean barrier of the lowest single hop that was found from where it came to rest, in eV", "methods_and_checks": ["Plane-wave PAW DFT, on paths that a learned potential proposed, in cells of 100 to 120 atoms that learned potentials quenched. The other methods are single points on them, and PBEsol's and RPBE's are scaled to their own volumes. This missed its check. It rests on three loose measurements of Cu's activation energy, with a mark of 25% on average. The last probably includes the energy of solution, and our mean top over the element is 58% under it. We found no value that we could use for amorphous Ta–N, Ta–Si–N, Ti–Si–N, W–N or a carbide. In 32 scored cases in metallic glasses the same barrier was on average 53% off, and too low in all. So these single hops' barriers and rates shouldn't be taken for those of long-range diffusion. No solution energy was checked. Sites differ, so in nitrides and carbides a case's mean solution energy has a standard error of about 0.24 eV (34% of its typical size), and its mean barrier one of 0.23 eV (18%). In other hosts those are 0.16 eV (26%) and 0.18 eV (16%)."], "members": [{"member": "amorphous TiN", "note": "Its record has doubts on 2 of 4 places.", "r²SCAN": 2.36, "PBEsol": 2.38, "RPBE": 2.17}, {"member": "amorphous Ti₄₂Si₈N₅₀", "note": "In 1 of 6 places it took a host atom's site. Its record has doubts on 1 of 6 places.", "r²SCAN": 1.73, "PBEsol": 1.62, "RPBE": 1.72}, {"member": "amorphous Ti₃₅Si₂₂N₄₃"}]}, {"quantity": "the mean energy at that hop's top, against the guest's element, in eV", "methods_and_checks": ["Plane-wave PAW DFT, on paths that a learned potential proposed, in cells of 100 to 120 atoms that learned potentials quenched. The other methods are single points on them, and PBEsol's and RPBE's are scaled to their own volumes. This missed its check. It rests on three loose measurements of Cu's activation energy, with a mark of 25% on average. The last probably includes the energy of solution, and our mean top over the element is 58% under it. We found no value that we could use for amorphous Ta–N, Ta–Si–N, Ti–Si–N, W–N or a carbide. In 32 scored cases in metallic glasses the same barrier was on average 53% off, and too low in all. So these single hops' barriers and rates shouldn't be taken for those of long-range diffusion. No solution energy was checked. Sites differ, so in nitrides and carbides a case's mean solution energy has a standard error of about 0.24 eV (34% of its typical size), and its mean barrier one of 0.23 eV (18%). In other hosts those are 0.16 eV (26%) and 0.18 eV (16%)."], "members": [{"member": "amorphous TiN", "note": "Its record has doubts on 2 of 4 places.", "r²SCAN": 3.88, "PBEsol": 3.31, "RPBE": 3.66}, {"member": "amorphous Ti₄₂Si₈N₅₀", "note": "In 1 of 6 places it took a host atom's site. Its record has doubts on 1 of 6 places.", "r²SCAN": 2.81, "PBEsol": 2.17, "RPBE": 2.83}, {"member": "amorphous Ti₃₅Si₂₂N₄₃"}]}]}